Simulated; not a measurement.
{"molecule": "B(O)Me", "what": "The cross section and rate for the ionisation of methyloxoboron by electrons, with its polarisability, in the gas", "formula": "CH3BO", "ligands": {"Me": "methyl"}, "about": "Each species is calculated as one molecule in vacuum, in its lowest form found. Molecules are chosen to fill series, and some have never been made.", "series": ["The ions of M(O)Me, in the gas", "The ions of B(O)X, in the gas"], "method": {"structure": "The lowest form found of the neutral, a singlet, from starts that the learned potential OrbMol-v2 proposed. It was relaxed in ωB97X-D3(BJ), in PySCF.", "cross_section": "The binary-encounter-Bethe (BEB) model of Kim and Rudd (Phys. Rev. A 50, 3954), a formula with no fitted constant, on the binding and kinetic energies of Hartree–Fock orbitals from PySCF 2.15.1. Those are in def2-TZVP. The level with the largest share (100%) of the orbital that ωB97X-D3(BJ)'s ion lacks is moved to ωB97M-V's vertical ionisation energy, as is any that lies above that, and the others keep Hartree–Fock's energies, which are often too deep. The rates depend strongly on those levels, so they're rougher than the peak. It's the total over all the ions that a collision gives, but leaves out excitation followed by autoionisation. Orbitals of like energies are listed together.", "on_G₀W₀'s_levels": "The same sum, on ωB97X-D3(BJ)'s orbitals in that basis, with their binding energies from PySCF's G₀W₀ (density-fitted, by analytic continuation), and with no level moved. Each estimates a band of the photoelectron spectrum, without spin–orbit coupling, though beyond about 20 eV a real band often breaks up into satellites. Levels that DFT puts deeper than 40 eV only keep DFT's energies, and are marked so. A level's make-up is Löwdin's, in the free atoms' orbitals.", "dipole_and_polarisability": "ωB97M-V without its VV10 term, in PySCF, with all electrons in x2c-TZVPPall and diffuse functions. The polarisability is the electronic part alone, from the dipole in small static fields."}, "checks_against_measurements": ["On 13 measured peak cross sections of main-group molecules (etchants, CO2 and halides of Si, Ga, Ge and Sn), BEB on Hartree–Fock's levels is off by a mean of 1.54 Å² (20.6%), and it misses the limits that were set beforehand (20% in values, 50% in their differences, and 85% of those with the right sign). Its mean signed error is -9.8%, and its largest is 3.71 Å². Its differences between related molecules are 38% off, and 10 of the 11 that are clearly not zero have the right sign. On those 13, BEB on G₀W₀'s levels is off by 22.7%, and misses the limits too. On 7 more (alcohols, oxides of nitrogen and C2H2), which are too few to judge, the two are off by 12.5% and 20.6%, or 16.1% and 19.5% with a rough value for SiMe4.", "The rates, and the cross sections away from the peak, aren't checked.", "On 240 measured photoelectron bands up to 20 eV, of 50 small closed-shell molecules with no metal (matched in order), G₀W₀ is off by a mean of 0.24 eV (1.6%) and at most 1.0 eV, which passes the limit of 3% that was set beforehand. On 58 measured first bands of closed shells, many with heavy atoms, G₀W₀ is off by a mean of 0.15 eV (1.3%) and at most 0.5 eV, which passes the limit of 3% that was set beforehand. Radicals' aren't checked.", "On 16 measured polarisabilities (of hydrides, halides, three metallocenes and OsO4), ωB97M-V is off by a mean of 0.31 Å³ (3.6%), which passes the limit of 6% that was set beforehand, as do its trends. It had no case like this one, so this counts as unchecked."], "vertical_ionisation_energy_eV": {"ωB97M-V": 12.5, "PBE0-D3(BJ)": 12.41, "r²SCAN-D4": 12.35, "B2GP-PLYP-D3(BJ)": 12.65, "CCSD(T)": 12.73}, "Hartree–Fock_orbitals_[binding_eV,kinetic_eV,electrons]": [[13.5, 51.3, 4, "moved to the ionisation energy"], [15.6, 43.3, 2], [16.5, 26.2, 4], [16.9, 56.6, 2], [27.2, 34.2, 2], [35.5, 77.3, 2], [207.5, 296.4, 2], [306.2, 435.8, 2], [558.8, 794.5, 2]], "BEB_cross_section_Å²": {"15 eV": 0.295, "20 eV": 1.39, "30 eV": 3.31, "50 eV": 5.08, "70 eV": 5.6, "100 eV": 5.61, "200 eV": 4.64, "500 eV": 2.81, "1000 eV": 1.72}, "its_peak": {"eV": 84, "Å²": 5.67}, "BEB_rate_coefficient_for_Maxwellian_electrons_m³_per_s": {"kT = 2 eV": {"value": 4.3e-17, "with_the_methods'_highest_and_lowest_ionisation_energies": [3.8e-17, 4.6e-17]}, "kT = 3 eV": {"value": 5.3e-16, "with_the_methods'_highest_and_lowest_ionisation_energies": [4.9e-16, 5.6e-16]}, "kT = 5 eV": {"value": 4.8e-15, "with_the_methods'_highest_and_lowest_ionisation_energies": [4.6e-15, 4.9e-15]}, "kT = 10 eV": {"value": 3.1e-14, "with_the_methods'_highest_and_lowest_ionisation_energies": [3.1e-14, 3.2e-14]}}, "on_G₀W₀'s_levels": {"G₀W₀_levels_[binding_eV,kinetic_eV,electrons,make-up]": [[12.8, 52.4, 4, "75% O 2p"], [14.3, 59.2, 2, "66% O 2p"], [15.5, 42.5, 2, "45% C 2p"], [15.8, 26.6, 4, "56% C 2p, 32% H 1s"], [24.2, 35.1, 2, "51% C 2s, 32% H 1s"], [29.9, 78.7, 2, "69% O 2s"], [187.0, 295.8, 2, "99% B 1s", "DFT's"], [280.2, 435.4, 2, "99% C 1s", "DFT's"], [522.4, 793.8, 2, "100% O 1s", "DFT's"]], "BEB_cross_section_Å²": {"15 eV": 0.27, "20 eV": 1.56, "30 eV": 3.6, "50 eV": 5.46, "70 eV": 5.98, "100 eV": 5.98, "200 eV": 4.91, "500 eV": 2.97, "1000 eV": 1.82}, "its_peak": {"eV": 83, "Å²": 6.04}, "BEB_rate_coefficient_for_Maxwellian_electrons_m³_per_s": {"kT = 2 eV": 4.3e-17, "kT = 3 eV": 5.7e-16, "kT = 5 eV": 5.2e-15, "kT = 10 eV": 3.4e-14}, "agreement": "Its first level, at 12.78 eV, is 2% above ωB97M-V's vertical ionisation energy. Its peak is 7% above that on Hartree–Fock's levels, and its rate at kT = 3 eV is 7% above theirs."}, "in_ωB97M-V": {"dipole_moment_D": 3.75, "mean_polarisability_Å³": 4.27}, "atoms_in_ωB97X-D3(BJ)_Å": "B 0.000 0.000 0.000; O 0.719 -0.950 -0.183; C -0.917 1.212 0.233; H -0.591 1.773 1.111; H -1.947 0.884 0.392; H -0.895 1.877 -0.633", "run_times": ["ωB97X-D3(BJ) relaxations of a neutral species, with its vibrations, and its single points in four functionals and with spin–orbit coupling, and its ions at that structure, its Hartree–Fock orbitals and its dipole in small fields, in PySCF (6 atoms): 92 s on 4 vCPUs (AMD EPYC).", "ωB97X-D3(BJ) single points of a neutral and its cation, with the neutral's Hartree–Fock orbitals and G0W0 levels, in PySCF (6 atoms): 11 s on 4 vCPUs (AMD EPYC)."]}